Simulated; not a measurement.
{"formula": "BaCo(PO4)F", "space_group": "P2_12_12_1", "property": "effective masses", "method": {"name": "r²SCAN+U without spin–orbit coupling or phonons, as the bare bands' conductivity masses, averaged over each edge's carriers at 300 K", "program": "The DFT code and BoltzTraP2 26.3.1"}, "notes": ["A carrier's mass is the harmonic mean over directions.", "The distance to the next band is the least at one k-point, among the states within 0.1 eV of the edge.", "The masses are averaged over magnetic domains.", "The moments are held in their order, which a real crystal may have lost at 300 K. Another order, even of nearly the same energy, can halve or double a heavy mass.", "Values are capped at 50 mₑ. A heavier mass is only rough, and the interpolation's noise can make it far too light.", "These masses can depend strongly on the U, and with the same U two codes differed by a quarter in one of our tests. Real carriers in such a crystal may hop as small polarons, which are left out.", "The remaining notes are on the crystal's structure and ground state.", "In our tests on oxides, the gap in r²SCAN with a U missed measured ones by 0.5 eV on average, and was about as often too wide as too narrow.", "r²SCAN+U can choose the wrong magnetic order, or give one to a crystal that really has none."], "caution": "Some of these results are doubtful; see the notes after them.", "structure": {"cell": {"a": 4.823, "b": 9.058, "c": 9.692}, "sites": [["Ba", "4a", 0.0166, 0.2395, 0.3101], ["Co", "4a", 0.0232, 0.4497, 0.9129], ["P", "4a", 0.0361, 0.0768, 0.9049], ["O", "4a", 0.0448, 0.7368, 0.6288], ["O", "4a", 0.0498, 0.5362, 0.4456], ["O", "4a", 0.0991, 0.4743, 0.7016], ["O", "4a", 0.1448, 0.9413, 0.3947], ["F", "4a", 0.0192, 0.1716, 0.5754]], "relaxed_in": "r²SCAN+U (U = 2.3 eV on Co)", "starting_structure": "a measured one from the Crystallography Open Database"}, "values": {"electron_mass_mₑ": "over 50", "electron_masses_by_direction_mₑ": {"along c": "over 50", "along b": "over 50", "along a": "over 50"}, "electron_density_of_states_mass_mₑ": 35, "effective_density_of_conduction_states_at_300_K_per_cm3": 5.2e+21, "distance_to_the_next_conduction_band_of_its_spin_eV": 0.0, "hole_mass_mₑ": "over 50", "hole_masses_by_direction_mₑ": {"along b": 30, "along c": "over 50", "along a": "over 50"}, "hole_density_of_states_mass_mₑ": 21, "effective_density_of_valence_states_at_300_K_per_cm3": 2.4e+21, "distance_to_the_next_valence_band_of_its_spin_eV": 0.0}, "ground_state": {"method": "r²SCAN+U", "program": "dft", "energy_above_hull_meV_per_atom": 0, "magnetic_order": "antiferromagnetic"}, "notes_on_the_results": {"notes": ["Electrons: 620 mₑ along c, 780 along b and 1300 along a, with a harmonic mean of 820. Their density-of-states mass, with all bands and valleys, is 34.9 mₑ. At the edge's own wavevector, the next band of its spin lies 0.02 eV higher. Among the states within 0.1 eV of the edge, that vertical distance falls to zero.", "Holes: 29.7 mₑ along b, 89 along c and 130 along a, with a harmonic mean of 57. Their density-of-states mass, with all bands and valleys, is 21.1 mₑ. Two bands of one spin meet at the edge.", "The magnetic cell is twice as large as the crystal's primitive cell. That folds the bands, so the next band can be the same one, brought from another wavevector."], "on_the_method": {"known_error": "We have no test on magnets or on bands as narrow as its electrons' and holes', whose masses depend strongly on the functional and the U, and whose real carriers often hop as small polarons."}}, "run_times": {"this_property": ["r²SCAN+U single point with band energies, 7 runs (64 atoms, 48 k-points, spin-polarised): from 2.1 min (bands at 1 k-point) to 11 min (bands at 160 k-points) on 16 vCPUs (AMD EPYC), summing to 47 min.", "BoltzTraP2, band interpolation and Boltzmann transport (64 atoms, 30 bands, 63 irreducible k-points): 4 s on 4 vCPUs (AMD EPYC).", "Together these used 13 vCPU-hours."]}}